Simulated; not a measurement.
{"formula": "ScZrCo2", "space_group": "P4/mmm", "property": "optical response and colour of a metal", "method": {"name": "r²SCAN", "program": "dft", "known_error": "In our tests on 21 metals, its reflectance near 633 nm missed the measured one by 4 percentage points in the median, but by 19 to 28 in copper, TiN and AuAl₂, and in an earlier test by 38 in VN."}, "notes": ["The spectrum is that of independent particles, without local fields or spin–orbit coupling. The free electrons' damping isn't calculated, but taken as 0.1 eV. The transitions between bands are smeared by 0.1 eV, and their lifetimes, which would smooth peaks and dips, are left out.", "A reflectance is a flat surface's at normal incidence, and the colour is that of its mirror reflection in daylight. They and ε are means over polarisations. The film is free-standing and has that mean ε, and the sunlight is AM1.5G. The sphere is far smaller than the wavelength, and a value for a range is a mean over photon energy.", "These are the figures of the magnetic order that is given, and can change much with that order. The plasma energy and colour can be far off if the moments are false.", "The lowest plasmon is taken as the first energy at which ε₁ rises through zero with an ε₂ under 2, or under 5 if that zero is sharp. The strongest peak of energy loss can lie far higher. Over 8 eV ε₁ often grazes zero, so the plasmon can be many eV wide, and another zero could have counted. Its energy hasn't been tested against measurement.", "The remaining notes are on the crystal's structure and ground state.", "r²SCAN puts the magnetic metals Cr, Fe and Co too low in energy beside many of their compounds, so one that has been made can seem unstable, most of all where that element is among its competing phases.", "r²SCAN can give a metal moments that are too large, or that the real one lacks, and can choose the wrong order."], "values": {"unscreened_plasma_energy_of_free_electrons_eV": 4.98, "least_unscreened_plasma_energy_over_polarisations_eV": 4.92, "polarisation_of_plasmon_and_onset": "none, as they are those of the mean ε", "lowest_plasmon_eV": 14.35, "interband_onset_eV": null, "reflectance_percent": {"450 nm": 51, "550 nm": 48, "633 nm": 45, "650 nm": 45}, "permittivity_at_633_nm": {"ε1": 11, "ε2": 17}, "interband_ε2": {"0.5 eV": 17, "0.75 eV": 7.0, "1 eV": 5.8, "1.25 eV": 8.5, "1.5 eV": 14, "2 eV": 17, "3 eV": 19, "5 eV": 11}, "colour_CIELAB": {"L*": 75, "a*": -1, "b*": -3, "C*": 4}, "sunlight_absorbed_by_an_opaque_piece_percent": 50, "daylight_through_a_10_nm_film_percent": 23, "width_of_hyperbolic_range_eV": 0.0, "absorption_of_a_small_sphere_in_water_um2_per_um3": {"400 to 700 nm": 10, "700 to 1350 nm": 7.5}, "mean_interband_ε2_from_800_to_2500_nm": 9.1}, "structure": {"cell": {"a": 4.492, "c": 3.171}, "sites": [["Sc", "1a", 0, 0, 0], ["Zr", "1c", 0.5, 0.5, 0], ["Co", "2e", 0, 0.5, 0.5]], "relaxed_in": "r²SCAN", "starting_structure": "a calculated one from the Alexandria database"}, "ground_state": {"method": "r²SCAN", "program": "dft", "energy_above_hull_meV_per_atom": 5, "magnetic_order": "ferromagnetic"}, "notes_on_the_results": {"notes": ["The free electrons' plasma energy is 4.98 eV (5.0 across c and 4.9 along c). The mean ε₁ first rises through zero at 1.08 eV, but with an ε₂ of 8.1 that is too damped to count as a plasmon. The lowest zero that is sharp, or has little loss, is the plasmon at 14.35 eV.", "Up to 8 eV, the mean ε₂ of the transitions between bands has a local peak of 20 at 2.6 eV. It is already over 1 at 0.3 eV, the lowest energy that is looked at, so no onset is given. A clear window, in which it stays under 1 just above the plasmon, is looked for only where the plasmon lies under 5 eV.", "Between 0.5 and 5 eV, a small sphere of it in water absorbs with its most prominent peak at 1.03 eV, where its cross-section for each volume is 13 μm² per μm³ and ε is −2.4 + 7.5i for the polarisation that absorbs most. By 5 eV that cross-section has risen further, to 48. The sphere's plasmon needs ε₁ near −3.5 and a small ε₂.", "The remaining notes are on the crystal's structure and ground state.", "The crystal lies 5 meV per atom above another structure of this formula, one from the Materials Project in space group Fm-3m."]}, "run_times": {"this_property": ["r²SCAN single point with independent-particle optics (4 atoms, 3,328 k-points, 832-point k-mesh for the optics, 71 bands, k·p interpolation between the k-points, spin-polarised): 98 s on 4 vCPUs (AMD EPYC)."]}}